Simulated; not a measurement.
{"formula": "ZrTa2Ir9", "space_group": "P4/mmm", "property": "relaxed structure and formation energy", "method": {"name": "r²SCAN", "program": "dft", "known_error": "On alloys and other crystals with few anions or none in our tests, it missed measured formation enthalpies by 0.05 eV per atom and volumes by 1.5% on average. Its competing phases and elements may have used any of our builds. Put on one zero, their energies agreed within 0.13 meV per atom in nine of ten, but about one magnetic run in fifty ended in another state."}, "notes": ["A learned potential took the relaxation's first steps, and DFT finished it. No distortion of lower symmetry was looked for, except any that an order of spins or orbitals brings, so the crystal may be unstable against one.", "The values with spin–orbit coupling rest on a further run, with no atom moved. All the others leave it out.", "The hull is built from a list of measured and predicted phases of these elements, in the same method. Most of those were relaxed by a learned potential and then loosely by DFT, which in a few left the potential's cell as it was.", "In our tests the cohesive energies of 22 transition metals missed by 0.4 eV per atom on average, and a compound carries its elements' errors in proportion.", "The states at the Fermi level are averaged over about 0.1 eV.", "A label such as Ir1 counts that element's sites, in the structure's order.", "The formation energy is relative to ω-Zr (lower in r²SCAN than its usual form), bcc Ta and fcc Ir.", "Our list of phases has no other structure of this formula, so none was compared."], "values": {"formation_energy_eV_per_atom": -0.779, "energy_above_hull_meV_per_atom": 0, "cohesive_energy_eV_per_atom": 7.92, "band_gap_eV": 0.0, "states_at_fermi_level_per_eV_per_atom": 0.4, "unenhanced_sommerfeld_coefficient_mJ_per_K2_per_mol_of_atoms": 0.95, "density_g_per_cm3": 20.1, "volume_Å3_per_atom": 15.03, "magnetic_order": "none", "formation_energy_with_spin_orbit_eV_per_atom": -0.772, "band_gap_with_spin_orbit_eV": 0.0, "states_at_fermi_level_with_spin_orbit_per_eV_per_atom": 0.43, "dimensions_of_bonding": 3, "is_polar": false, "nearest_neighbours_Å": {"Ta–Ir": 2.72, "Ir–Ir": 2.74, "Zr–Ir": 2.77}, "neighbours": {"Zr": "12 Ir (4 at 2.77 and 8 at 2.82 Å) [cuboctahedron]", "Ta": "12 Ir (4 at 2.72 and 8 at 2.77 Å) [cuboctahedron]", "Ir1": "4 Zr at 2.77 Å and 8 Ir at 2.82 Å [cuboctahedron]", "Ir2": "8 Ir (4 at 2.75 and 4 at 2.77 Å) and 4 Ta at 2.77 Å [cuboctahedron]", "Ir3": "8 Ir (4 at 2.74 and 4 at 2.75 Å) and 4 Ta at 2.77 Å [cuboctahedron]", "Ir4": "2 Ta at 2.72 Å, 8 Ir (2 at 2.74, 4 at 2.77 and 2 at 2.82 Å) and 2 Zr at 2.82 Å [cuboctahedron]"}, "shortest_distances_of_other_pairs_Å": {"Zr–Ta": 3.91, "Zr–Zr": 3.92, "Ta–Ta": 3.92}, "lowest_mixture_of_other_formulas": [{"formula": "ZrTaIr6", "space_group": "P4/mmm", "share_of_atoms": 0.667, "formation_energy_eV_per_atom": -0.787, "structure_is_by_analogy": true}, {"formula": "TaIr3", "space_group": "Pm-3m", "share_of_atoms": 0.333, "formation_energy_eV_per_atom": -0.751, "structure_is_from": "the Materials Project"}], "energy_above_that_mixture_meV_per_atom": -4}, "structure": {"cell": {"a": 3.916, "c": 11.759}, "sites": [["Zr", "1a", 0, 0, 0], ["Ta", "2g", 0, 0, 0.3329], ["Ir", "1c", 0.5, 0.5, 0], ["Ir", "2e", 0, 0.5, 0.5], ["Ir", "2h", 0.5, 0.5, 0.3356], ["Ir", "4i", 0, 0.5, 0.1725]], "relaxed_in": "r²SCAN", "before_relaxation": {"source": "a guess, made by putting other elements into another crystal's structure, and relaxing or resizing it with learned potentials", "space_group": "P4/mmm", "cell": {"a": 3.919, "c": 11.768}, "sites": [["Zr", "1a", 0, 0, 0], ["Ta", "2g", 0, 0, 0.333], ["Ir", "1c", 0.5, 0.5, 0], ["Ir", "2e", 0, 0.5, 0.5], ["Ir", "2h", 0.5, 0.5, 0.3351], ["Ir", "4i", 0, 0.5, 0.1715]]}}, "notes_on_the_results": {"notes": ["The relaxed crystal is itself among the listed phases, one built by analogy with a form of TiTa₂Ir₉.", "No lower state came from starting with parallel spins."]}, "run_times": {"relaxation_and_ground_state": ["The learned potential PET-MAD, first guess at the structure, which DFT may not use (12 atoms): 8 s on 4 vCPUs (AMD EPYC).", "r²SCAN single point, 5 runs (12 atoms): from 10 s (243 k-points, light settings) to 24 s (486 k-points) on 4 vCPUs (AMD EPYC), summing to 86 s.", "r²SCAN relaxation (12 atoms, 196 k-points, 5 steps): 9 s on 16 vCPUs (AMD EPYC).", "r²SCAN single point with band energies (12 atoms, 256 k-points, bands at 126 k-points): 11 s on 16 vCPUs (AMD EPYC).", "r²SCAN single point with density of states (12 atoms, 128 k-points, 1,024-point k-mesh for the density of states): 8 s on 16 vCPUs (AMD EPYC).", "r²SCAN+SOC single point with density of states (12 atoms, 128 k-points, 1,024-point k-mesh for the density of states): 26 s on 16 vCPUs (AMD EPYC).", "Together these used 21 vCPU-minutes."]}}